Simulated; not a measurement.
{"material": "amorphous SiO₂/largely crystalline HfO₂ with an oxide layer of 75% Rb and 25% Y", "family": "dipole layers between amorphous silica and largely crystalline hafnia", "design": {"dopant": "Rb", "codopant": "Y", "share": 25}, "added_cations_1e14_per_cm2": {"Rb": 5.44, "Y": 1.81}, "method": "Learned potentials made this structure. NEP89 quenched the two films, and PET-MAD relaxed them, and then, with every mass set to 25 u, melted the middle of the stack at 5000 K, held it at 3200 K for 4.5 ps, cooled it to 1400 K in 9 ps and then to 100 K, and relaxed it. r²SCAN at 500 eV (PAW, Γ point, dipole correction) then relaxed it for up to 12 steps, towards 0.12 eV/Å. Atoms tagged 0 stayed where the potentials put them, and those tagged 2 moved as one body. The undoped stacks' and crystalline oxides' values were calculated beforehand in the DFT code, with the same PAW files. A threshold shift is the vacuum step of a blank, which is the same stack with a layer of HfO₂, less this stack's.", "check_against_measurements": "This method missed its check: for six elements, differences between mean shifts were 0.32 V off, where 0.25 was allowed and predicting no change gives 0.44. That supports a large change's direction, and not its size. The other quantities are unchecked. No measured shift was compared for Rb. Measured with Y alone, in other stacks: −0.14 V for 0.1 nm of its oxide, and −0.22 V for 0.7 nm (Zheng et al., IEEE Transactions on Electron Devices, 2022).", "limits": "There is no silicon channel, gate metal or fixed charge, and the layer was put at the interface by hand. The potentials have no explicit long-range electrostatics. PET-MAD's energies favour large dipoles more than r²SCAN's do, so it probably exaggerates differences between layers. The slab's free faces can set its gap. The melt's height is fixed by an assumed volume for each oxide, which the added thickness mostly repeats.", "note": "This is one small glass. Its step scatters from glass to glass by 0.6 to 1.2 V, depending on the layer, so only the mean of many is a prediction. A state's shares are as the DFT code divides it among the atoms, and another division would give other shares.", "zero_of_the_shifts": "The blank only adds HfO₂ to HfO₂, which should shift nothing, yet its vacuum step lies 0.26 ± 0.05 V from that of the stack with no layer, for an unknown cause. So the zero of these shifts is unsure by about that much, and those from the blank were mostly more negative than the measured ones.", "threshold_shift_of_all_cells_V": {"mean": -1.668, "standard_error": 0.107, "cells": 122, "mean_from_the_stack_with_no_layer": -1.406}, "r2SCAN": {"vacuum_step_hafnia_less_silica_eV": -1.599, "slab_gap_eV": 3.523, "highest_filled_state_shares": {"O": 0.94, "Si": 0.05, "Hf": 0.0, "Y": 0.0, "Rb": 0.01}, "lowest_empty_state_shares": {"O": 0.4, "Si": 0.0, "Hf": 0.6, "Y": 0.0, "Rb": 0.0}, "threshold_shift_V": 0.572, "largest_force_left_eV_per_angstrom": 0.081, "dopants": {"Rb": {"effective_coordination_number": 5.3, "oxygen_bond_angstrom": 2.951, "share_of_its_oxygens_on_Si": 0.6, "share_of_its_oxygens_on_Hf": 0.53}, "Y": {"effective_coordination_number": 4.52, "oxygen_bond_angstrom": 2.183, "share_of_its_oxygens_on_Si": 0.78, "share_of_its_oxygens_on_Hf": 0.44}}, "Si_O_Si_bridges": 42, "oxygens_on_one_Si": 12, "O_O_bonds": 0}, "structure_from_the_learned_potentials": {"cell_angstrom": [10.5, 10.5, 30.0], "elements": "O Si O Si O O O O O O Si O Si O O O O Si O Si O O O Si O O Si O O O O Si Si Si O O Si O Si O O O O O O O Si Si Si O Si O Si Si O Si O O O O Si O Si Si O O O O O O Si O O Hf O O O O O O O Hf O O Hf O O Hf Hf Hf Hf O O O O O Hf O O O O O Hf O Hf Hf Hf O Hf O Hf Hf O O O Hf O Hf Hf O O O O Hf O O O O O O Hf O O Hf O O Hf O O Hf Hf O O O Y Rb O O O Rb Rb O O Rb Rb Y O Rb", "tags": "10001100010110110101101110011001111100011100111000100111100001000000010011211212221112221112221121211221212112211211211221221222211222112112221111111111111111", "positions_angstrom": [[1.521, 3.554, 10.167], [8.499, 0.38, 6.695], [6.005, 5.307, 8.287], [9.253, 5.872, 7.23], [8.801, 2.648, 11.226], [6.839, 3.876, 10.281], [2.183, 1.842, 8.476], [8.112, 10.235, 8.138], [0.698, 2.908, 6.555], [6.136, 9.05, 9.618], [9.8, 2.844, 7.402], [9.145, 5.184, 10.533], [1.027, 2.121, 9.57], [5.594, 0.103, 7.668], [2.819, 5.85, 10.174], [9.092, 0.104, 11.338], [1.512, 9.627, 8.144], [6.273, 8.2, 11.014], [10.091, 1.973, 8.739], [9.04, 6.746, 10.124], [4.276, 3.775, 9.869], [7.318, 10.379, 5.683], [6.894, 1.006, 10.018], [4.941, 2.646, 15.933], [6.29, 9.008, 12.343], [7.854, 5.862, 6.397], [1.434, 7.113, 6.38], [0.788, 9.402, 12.262], [2.871, 8.467, 10.082], [1.994, 0.681, 6.115], [9.397, 4.352, 7.768], [0.762, 7.798, 12.091], [0.108, 0.331, 11.868], [2.924, 4.289, 10.614], [0.055, 7.166, 13.416], [4.947, 7.145, 11.094], [5.011, 2.874, 6.48], [5.503, 6.865, 6.18], [4.252, 7.87, 6.187], [7.668, 7.31, 10.779], [2.336, 7.301, 12.231], [1.057, 1.009, 10.738], [9.069, 6.907, 8.493], [4.816, 9.271, 5.472], [10.381, 7.445, 10.781], [4.006, 1.41, 16.451], [8.126, 4.145, 11.239], [2.5, 8.381, 8.536], [2.096, 2.129, 6.871], [8.59, 2.023, 6.672], [3.35, 7.159, 10.933], [5.71, 4.23, 5.899], [5.738, 3.947, 9.163], [0.497, 6.023, 14.51], [10.048, 6.183, 15.806], [7.912, 1.246, 11.3], [0.676, 4.573, 13.845], [1.685, 7.072, 8.0], [0.053, 6.23, 6.262], [9.991, 10.393, 6.389], [1.025, 9.971, 6.614], [4.893, 3.154, 14.35], [6.66, 10.376, 8.85], [6.28, 5.552, 6.686], [3.852, 8.416, 7.654], [5.303, 1.534, 5.598], [3.381, 3.003, 6.446], [5.571, 2.79, 8.024], [1.128, 8.597, 5.786], [0.185, 1.188, 13.217], [5.718, 0.02, 6.045], [2.946, 6.941, 5.695], [8.019, 7.741, 20.054], [1.036, 9.555, 19.012], [6.378, 9.205, 22.709], [1.374, 4.236, 17.25], [1.033, 8.334, 17.394], [6.376, 3.958, 22.71], [1.076, 5.462, 20.929], [8.129, 3.632, 24.521], [8.128, 8.884, 24.522], [4.626, 5.072, 23.004], [4.743, 7.518, 20.644], [0.61, 1.467, 16.23], [1.057, 4.178, 19.357], [9.877, 9.206, 22.705], [1.135, 1.19, 24.468], [8.127, 10.321, 22.995], [1.098, 6.36, 17.188], [2.672, 1.504, 20.351], [0.273, 2.606, 14.58], [9.88, 1.232, 22.514], [4.629, 1.19, 24.468], [2.875, 3.959, 22.711], [10.002, 3.012, 18.947], [1.168, 0.167, 20.91], [4.629, 10.32, 22.996], [4.683, 1.265, 20.604], [1.126, 3.63, 24.528], [5.876, 3.128, 18.837], [2.078, 0.819, 18.5], [6.378, 6.482, 22.519], [2.877, 7.736, 24.1], [8.095, 5.253, 20.9], [2.877, 2.483, 24.096], [4.534, 4.58, 18.631], [9.878, 2.486, 24.096], [2.732, 6.013, 18.77], [9.89, 1.597, 20.331], [1.123, 8.883, 24.522], [1.127, 5.071, 23.003], [9.672, 6.691, 20.422], [0.717, 7.994, 20.329], [2.88, 1.236, 22.508], [9.768, 0.031, 19.148], [2.781, 7.254, 20.408], [4.623, 3.63, 24.524], [6.437, 6.534, 20.343], [2.238, 2.337, 17.015], [9.881, 3.955, 22.709], [8.12, 1.193, 24.466], [1.985, 6.352, 15.203], [1.134, 6.443, 24.472], [1.126, 10.322, 22.995], [2.927, 9.002, 19.546], [2.882, 6.486, 22.516], [2.876, 9.21, 22.714], [9.877, 6.482, 22.518], [8.129, 6.442, 24.474], [5.916, 5.994, 18.5], [6.124, 2.675, 20.709], [6.376, 1.233, 22.51], [4.629, 8.88, 24.522], [6.378, 7.734, 24.1], [1.147, 2.73, 20.839], [10.292, 5.861, 18.683], [9.878, 7.738, 24.098], [4.977, 4.676, 20.785], [7.927, 1.898, 20.566], [6.376, 2.485, 24.094], [8.129, 5.072, 23.001], [4.628, 6.439, 24.478], [4.211, 3.97, 16.673], [2.922, 3.18, 19.058], [3.127, 4.524, 14.228], [4.407, 1.022, 11.713], [7.031, 1.362, 12.619], [3.152, 4.129, 12.176], [2.275, 2.807, 14.988], [5.24, 9.843, 18.526], [8.53, 0.906, 16.971], [8.974, 3.029, 15.079], [6.499, 2.384, 16.113], [7.702, 7.255, 13.845], [8.168, 4.454, 17.426], [7.129, 2.948, 14.02], [7.647, 4.614, 12.686], [1.942, 9.676, 15.075]]}, "structure_after_r2SCAN": {"cell_angstrom": [10.5, 10.5, 30.0], "elements": "O Si O Si O O O O O O Si O Si O O O O Si O Si O O O Si O O Si O O O O Si Si Si O O Si O Si O O O O O O O Si Si Si O Si O Si Si O Si O O O O Si O Si Si O O O O O O Si O O Hf O O O O O O O Hf O O Hf O O Hf Hf Hf Hf O O O O O Hf O O O O O Hf O Hf Hf Hf O Hf O Hf Hf O O O Hf O Hf Hf O O O O Hf O O O O O O Hf O O Hf O O Hf O O Hf Hf O O O Y Rb O O O Rb Rb O O Rb Rb Y O Rb", "tags": "10001100010110110101101110011001111100011100111000100111100001000000010011211212221112221112221121211221212112211211211221221222211222112112221111111111111111", "positions_angstrom": [[1.537, 3.493, 10.227], [8.499, 0.38, 6.695], [6.005, 5.307, 8.287], [9.253, 5.872, 7.23], [8.781, 2.619, 11.242], [6.842, 3.856, 10.272], [2.183, 1.842, 8.476], [8.112, 10.235, 8.138], [0.698, 2.908, 6.555], [6.125, 9.044, 9.606], [9.8, 2.844, 7.402], [9.112, 5.164, 10.568], [1.024, 2.091, 9.58], [5.594, 0.103, 7.668], [2.778, 5.818, 10.188], [9.059, 0.084, 11.407], [1.512, 9.627, 8.144], [6.248, 8.176, 10.99], [10.091, 1.973, 8.739], [9.025, 6.72, 10.132], [4.281, 3.785, 9.887], [7.318, 10.379, 5.683], [6.887, 0.983, 10.039], [4.832, 2.63, 16.085], [6.25, 8.978, 12.328], [7.854, 5.862, 6.397], [1.434, 7.113, 6.38], [0.755, 9.369, 12.3], [2.862, 8.446, 10.085], [1.994, 0.681, 6.115], [9.397, 4.352, 7.768], [0.737, 7.762, 12.135], [0.091, 0.305, 11.894], [2.929, 4.264, 10.654], [0.058, 7.141, 13.485], [4.923, 7.126, 11.067], [5.011, 2.874, 6.48], [5.503, 6.865, 6.18], [4.252, 7.87, 6.187], [7.644, 7.292, 10.764], [2.319, 7.283, 12.243], [1.018, 0.946, 10.721], [9.069, 6.907, 8.493], [4.816, 9.271, 5.472], [10.356, 7.407, 10.825], [3.879, 1.389, 16.572], [8.097, 4.11, 11.266], [2.5, 8.381, 8.536], [2.096, 2.129, 6.871], [8.59, 2.023, 6.672], [3.321, 7.128, 10.934], [5.71, 4.23, 5.899], [5.738, 3.947, 9.163], [0.423, 5.986, 14.604], [9.922, 6.143, 15.862], [7.884, 1.23, 11.337], [0.586, 4.542, 13.917], [1.685, 7.072, 8.0], [0.053, 6.23, 6.262], [9.991, 10.393, 6.389], [1.025, 9.971, 6.614], [4.794, 3.155, 14.503], [6.66, 10.376, 8.85], [6.28, 5.552, 6.686], [3.852, 8.416, 7.654], [5.303, 1.534, 5.598], [3.381, 3.003, 6.446], [5.571, 2.79, 8.024], [1.128, 8.597, 5.786], [0.211, 1.179, 13.232], [5.718, 0.02, 6.045], [2.946, 6.941, 5.695], [7.8, 7.659, 20.226], [0.816, 9.476, 19.178], [6.126, 9.148, 22.892], [1.184, 4.154, 17.409], [0.869, 8.244, 17.565], [6.124, 3.902, 22.894], [0.821, 5.388, 21.1], [7.877, 3.576, 24.704], [7.876, 8.827, 24.705], [4.374, 5.016, 23.187], [4.503, 7.424, 20.828], [0.513, 1.39, 16.279], [0.834, 4.093, 19.52], [9.625, 9.15, 22.889], [0.883, 1.133, 24.652], [7.875, 10.265, 23.179], [0.903, 6.27, 17.335], [2.436, 1.425, 20.516], [0.2, 2.556, 14.643], [9.628, 1.175, 22.698], [4.377, 1.133, 24.651], [2.622, 3.903, 22.894], [9.769, 2.939, 19.114], [0.919, 0.105, 21.076], [4.376, 10.264, 23.18], [4.44, 1.198, 20.804], [0.873, 3.574, 24.712], [5.649, 3.028, 19.028], [1.882, 0.738, 18.643], [6.125, 6.426, 22.702], [2.625, 7.68, 24.284], [7.85, 5.178, 21.083], [2.625, 2.427, 24.279], [4.323, 4.505, 18.824], [9.626, 2.429, 24.28], [2.521, 5.933, 18.949], [9.656, 1.521, 20.498], [0.871, 8.827, 24.706], [0.875, 5.014, 23.187], [9.452, 6.604, 20.589], [0.462, 7.933, 20.502], [2.628, 1.18, 22.692], [9.553, -0.025, 19.288], [2.547, 7.184, 20.589], [4.371, 3.574, 24.708], [6.213, 6.466, 20.522], [2.091, 2.273, 17.15], [9.628, 3.899, 22.893], [7.868, 1.137, 24.649], [1.886, 6.28, 15.35], [0.881, 6.386, 24.656], [0.874, 10.266, 23.179], [2.697, 8.944, 19.762], [2.63, 6.43, 22.7], [2.624, 9.154, 22.897], [9.625, 6.425, 22.702], [7.877, 6.385, 24.658], [5.71, 5.915, 18.681], [5.902, 2.603, 20.9], [6.124, 1.176, 22.693], [4.376, 8.823, 24.705], [6.126, 7.677, 24.284], [0.919, 2.664, 21.006], [10.085, 5.795, 18.823], [9.626, 7.682, 24.281], [4.753, 4.593, 20.961], [7.695, 1.796, 20.763], [6.123, 2.428, 24.277], [7.877, 5.015, 23.184], [4.376, 6.383, 24.662], [4.104, 3.935, 16.847], [2.709, 3.099, 19.222], [3.042, 4.495, 14.286], [4.401, 0.762, 11.737], [6.977, 1.367, 12.643], [3.153, 4.143, 12.221], [2.164, 2.841, 15.145], [4.973, 9.882, 18.659], [8.444, 0.831, 17.034], [8.885, 2.95, 15.114], [6.393, 2.352, 16.24], [7.688, 7.193, 13.805], [7.967, 4.362, 17.565], [7.023, 2.916, 14.101], [7.59, 4.544, 12.718], [1.76, 9.552, 15.19]]}, "run_times": ["melt and quench of 2 cells with the learned potential PET-MAD, 64 runs (158 atoms): 3,027 to 5,849 s each on 4 vCPUs (AMD EPYC).", "r²SCAN relaxation, 123 runs (158 atoms): 144 to 1,060 s each on 16 vCPUs (AMD EPYC, Intel Xeon).", "HSE06 single point, 4 runs (158 atoms): 428 to 952 s each on 16 vCPUs (AMD EPYC, Intel Xeon)."]}